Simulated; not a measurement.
{"material": "amorphous Hf₆₃Si₃₇ oxide", "family": "amorphous high-κ oxides", "design": {"base": "Hf", "second": "Si", "second_percent": 37, "third": null, "third_percent": 0, "fourth": null, "fourth_percent": 0, "nitrogen": 0}, "nominal_atomic_percent": {"Hf": 21.0, "O": 66.67, "Si": 12.33}, "method": "One cell of this glass, which learned potentials quenched from the melt and DFT then relaxed. One cell's values scatter about the glass's. Springs kept the hot anions from pairing. So fast a quench leaves more disorder than a real glass has, and the composition may really crystallise or unmix. VASP then calculated the cells in r²SCAN+rVV10 at one k-point, without spin. A learned potential proposes how the ions follow a strain or a field, and directions in which it slides are pinned. That can leave one cell's modulus a fifth too high. The moduli are Voigt's averages, an upper bound. Neighbours are counted within 1.32 times the cation's usual distance to its three nearest anions, and their means are over the cations. The mean bond length averages each kind of bond's median. The formation energy is from the elements' crystals and molecules, with no correction. The electrons' responses are plain r²SCAN's. The spectrum is of independent electrons on a finer mesh, with the empty bands raised by HSE06's shift. Tauc's line is fitted where α is 30,000 to 200,000 per cm, and no gap is given where it ends well below the cells' lowest transitions. The index is at 633 nm, from ε∞ in a finite field, with that spectrum's dispersion.", "check_against_measurements": {"summary": "Against measurements on dense films and bulk glasses of oxides and oxynitrides, this method's mean error, and its root-mean-square error in a change, were: density 1% low and 5% (45 cases); Young's modulus 18% low and 21% (29 cases); index 1% high and 3% (34 cases); dielectric constant κ 3% low and 37% (76 cases); Tauc gap 13% low and 23% (31 cases, and 1 with no value). Over amorphous materials of all sorts, they were 1% high and 2% for 50 bond lengths, and 1% high and 13% for 53 coordination numbers. No formation energy or thermal conductivity was compared.", "properties": {"density": {"bar": "met", "least_change_taken_as_resolved": "12%"}, "Young's modulus": {"bar": "missed, with an error in a change of 21% (23% among films), against a bar of 11% and 64% for predicting no change", "least_change_taken_as_resolved": "26%"}, "refractive index": {"bar": "missed, with an error in a change of 4.1% among films, against a bar of 3.5% and 19% for predicting no change", "least_change_taken_as_resolved": "7%"}, "dielectric constant κ": {"bar": "missed, with an error in a change of 37% (45% among films), against a bar of 15% and 90% for predicting no change", "least_change_taken_as_resolved": "57%"}, "Tauc gap": {"bar": "missed, with an error in a change of 23%, against a bar of 9% and 39% for predicting no change", "least_change_taken_as_resolved": "26%"}, "mean bond length": {"bar": "missed, with an error in a change of 2.7% among films, against a bar of 2% and 22% for predicting no change", "least_change_taken_as_resolved": "4%"}, "mean coordination number": {"bar": "missed, with an error in a change of 13% (15% among films), against a bar of 10% and 69% for predicting no change", "least_change_taken_as_resolved": "17%"}}}, "atoms_in_the_cell": {"Hf": 21, "O": 66, "Si": 12}, "density_g_per_cm3": 6.169, "youngs_modulus_gpa": 93.678, "mean_coordination": 5.303, "mean_bond_length_angstrom": 1.951, "formation_energy_ev_per_atom": -3.392, "static_dielectric_constant": 9.298, "refractive_index": 1.803, "tauc_gap_ev": 5.8, "bulk_modulus_gpa": 80.297, "shear_modulus_gpa": 35.877, "electronic_dielectric_constant": 3.179, "hse06_gap_between_levels_at_gamma_ev": 5.459, "failures": [], "structure_from_the_learned_potential": {"cubic_cell_side_angstrom": 11.147, "positions_angstrom": {"Hf": [[9.136, 5.929, 1.905], [7.221, 0.386, 8.973], [1.249, 1.593, 10.562], [6.06, 1.29, 2.752], [4.801, 8.387, 8.394], [1.041, 2.081, 2.398], [10.478, 1.959, 7.067], [0.623, 4.557, 8.451], [4.825, 9.517, 4.746], [6.021, 6.252, 1.354], [3.556, 1.386, 4.637], [4.273, 0.648, 8.014], [1.439, 10.265, 8.002], [2.785, 4.482, 0.745], [8.282, 9.092, 2.78], [3.699, 4.648, 3.873], [7.567, 8.725, 6.066], [8.801, 2.904, 3.918], [8.72, 5.608, 6.92], [3.883, 4.85, 8.897], [8.975, 0.7, 1.383]], "O": [[5.287, 5.292, 4.882], [2.409, 4.761, 7.417], [7.616, 10.725, 6.569], [10.071, 6.596, 5.837], [4.765, 2.639, 3.657], [3.158, 8.708, 4.23], [3.019, 3.379, 5.319], [0.686, 8.132, 4.822], [7.608, 5.401, 0.308], [9.694, 10.085, 1.865], [7.81, 2.231, 2.309], [6.664, 9.065, 4.145], [4.773, 7.807, 1.228], [7.864, 4.324, 5.309], [4.497, 5.025, 2.007], [1.276, 8.1, 2.378], [2.302, 3.735, 2.606], [8.332, 7.74, 7.68], [5.596, 10.327, 8.532], [1.108, 2.855, 7.174], [4.621, 11.112, 3.476], [8.974, 1.531, 8.433], [11.014, 6.331, 8.87], [10.419, 1.101, 10.93], [4.507, 6.449, 8.029], [0.219, 0.203, 7.03], [3.767, 3.172, 10.682], [7.101, 5.544, 3.025], [1.173, 3.226, 0.529], [3.5, 8.32, 9.999], [7.29, 10.829, 2.152], [7.649, 7.59, 1.651], [4.499, 5.876, 10.761], [2.409, 6.612, 0.73], [10.232, 1.789, 2.601], [9.246, 7.714, 10.109], [8.059, 1.219, 10.673], [2.462, 6.228, 3.935], [10.976, 6.086, 1.143], [8.933, 3.564, 10.369], [5.565, 8.602, 6.429], [6.188, 3.693, 10.083], [2.346, 0.518, 9.185], [8.202, 9.879, 9.259], [7.754, 5.222, 8.67], [0.542, 8.139, 10.92], [7.417, 6.701, 5.513], [3.299, 9.796, 7.479], [1.61, 0.734, 1.093], [6.466, 7.902, 9.536], [0.145, 8.933, 8.596], [9.228, 9.006, 4.859], [5.479, 1.999, 1.05], [1.836, 1.11, 3.878], [9.87, 2.042, 5.271], [6.323, 1.59, 7.427], [10.046, 4.178, 7.306], [5.327, 1.228, 9.75], [2.092, 4.896, 9.893], [2.936, 1.317, 6.583], [3.931, 2.949, 8.003], [7.102, 1.486, 4.699], [9.618, 4.459, 3.033], [11.025, 2.699, 9.285], [5.07, 0.166, 5.892], [9.716, 7.341, 3.223]], "Si": [[6.844, 5.456, 4.638], [0.907, 7.271, 1.061], [1.932, 7.745, 3.841], [7.636, 4.488, 10.082], [10.807, 7.764, 9.597], [7.995, 8.285, 9.229], [3.784, 7.324, 0.05], [9.468, 2.077, 9.936], [6.645, 0.777, 6.063], [2.691, 3.075, 6.879], [10.277, 7.722, 4.732], [5.253, 2.496, 10.728]]}}, "structure_relaxed_by_dft": {"cubic_cell_side_angstrom": 11.144, "positions_angstrom": {"Hf": [[9.131, 5.929, 1.901], [7.212, 0.382, 8.962], [1.258, 1.596, 10.555], [6.056, 1.28, 2.75], [4.795, 8.39, 8.383], [1.033, 2.081, 2.393], [10.471, 1.973, 7.069], [0.634, 4.561, 8.436], [4.832, 9.513, 4.774], [6.02, 6.252, 1.349], [3.56, 1.385, 4.639], [4.262, 0.654, 8.019], [1.447, 10.249, 7.98], [2.766, 4.484, 0.745], [8.28, 9.089, 2.789], [3.703, 4.636, 3.86], [7.586, 8.728, 6.076], [8.799, 2.899, 3.905], [8.711, 5.601, 6.915], [3.892, 4.848, 8.896], [8.975, 0.695, 1.384]], "O": [[5.285, 5.304, 4.869], [2.425, 4.764, 7.409], [7.609, 10.731, 6.583], [10.067, 6.599, 5.847], [4.76, 2.642, 3.637], [3.172, 8.7, 4.238], [3.047, 3.381, 5.323], [0.695, 8.122, 4.818], [7.604, 5.401, 0.305], [9.69, 10.068, 1.851], [7.798, 2.237, 2.3], [6.67, 9.074, 4.165], [4.764, 7.8, 1.222], [7.86, 4.322, 5.304], [4.492, 5.02, 1.992], [1.294, 8.113, 2.373], [2.305, 3.722, 2.606], [8.332, 7.727, 7.685], [5.584, 10.323, 8.539], [1.113, 2.864, 7.171], [4.626, 11.108, 3.5], [8.97, 1.527, 8.429], [11.018, 6.335, 8.875], [10.421, 1.108, 10.938], [4.51, 6.448, 8.021], [0.22, 0.219, 7.048], [3.759, 3.17, 10.687], [7.108, 5.544, 3.018], [1.154, 3.227, 0.53], [3.488, 8.324, 9.982], [7.294, 10.826, 2.174], [7.637, 7.59, 1.654], [4.481, 5.875, 10.741], [2.401, 6.61, 0.711], [10.217, 1.777, 2.61], [9.237, 7.702, 10.118], [8.057, 1.207, 10.669], [2.463, 6.22, 3.913], [10.979, 6.092, 1.15], [8.928, 3.552, 10.37], [5.592, 8.607, 6.448], [6.179, 3.694, 10.085], [2.349, 0.499, 9.178], [8.192, 9.868, 9.256], [7.746, 5.219, 8.668], [0.537, 8.157, 10.917], [7.424, 6.709, 5.504], [3.305, 9.784, 7.438], [1.617, 0.735, 1.091], [6.452, 7.893, 9.535], [0.132, 8.934, 8.584], [9.236, 9.01, 4.858], [5.474, 1.976, 1.043], [1.833, 1.13, 3.885], [9.854, 2.042, 5.275], [6.323, 1.607, 7.43], [10.039, 4.173, 7.304], [5.33, 1.23, 9.738], [2.087, 4.872, 9.884], [2.932, 1.321, 6.585], [3.932, 2.938, 8.012], [7.091, 1.493, 4.695], [9.619, 4.457, 3.025], [11.02, 2.69, 9.274], [5.072, 0.168, 5.906], [9.707, 7.328, 3.231]], "Si": [[6.847, 5.461, 4.633], [0.908, 7.285, 1.059], [1.943, 7.743, 3.836], [7.634, 4.482, 10.081], [10.799, 7.768, 9.595], [7.988, 8.271, 9.233], [3.774, 7.328, 0.039], [9.465, 2.066, 9.933], [6.639, 0.789, 6.067], [2.697, 3.077, 6.879], [10.278, 7.718, 4.732], [5.245, 2.492, 10.725]]}}, "run_times": ["melt and quench on the learned potential PET-MAD-S 1.6 (with VASP's single points, to correct its pressure), 6 runs (99 to 102 atoms): 6,212 to 6,735 s each on 4 vCPUs (AMD EPYC).", "r²SCAN+rVV10 relaxation in VASP, 6 runs (99 to 102 atoms): 261 to 898 s each on 16 vCPUs (AMD EPYC, Intel Xeon).", "r²SCAN response to a field in VASP, 4 runs (99 to 102 atoms): 1,062 to 1,777 s each on 16 vCPUs (AMD EPYC).", "r²SCAN+rVV10 force constants in VASP, 4 runs (99 to 102 atoms): 595 to 859 s each on 16 vCPUs (AMD EPYC, Intel Xeon).", "r²SCAN+rVV10 elastic constants in VASP, 6 runs (99 to 102 atoms): 763 to 1,126 s each on 16 vCPUs (AMD EPYC, Intel Xeon).", "HSE06 levels in VASP, 4 runs (99 to 102 atoms): 181 to 323 s each on 16 vCPUs (AMD EPYC).", "r²SCAN optical spectrum in VASP, 4 runs (99 to 102 atoms): 579 to 737 s each on 16 vCPUs (AMD EPYC)."]}